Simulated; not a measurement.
{"film": "amorphous In–Ga–Zn oxide (In:Ga:Zn = 2:1:2)", "defect": "two H in an oxygen vacancy", "method": "Plane-wave PAW DFT in VASP 6.6.1, with the potentials In_d, Ga_d_GW, Zn, O and H, at 450 eV, in a periodic amorphous cell of about 72 metal atoms, made self-consistent at the one k-point (¼, ¼, ¼). Each run begins with a rough one in PBEsol, which in a charged cell gives a BRMIX warning, as it starts from neutral atoms. Every run is a single point at a structure that r²SCAN relaxed in our DFT code, in a cell that a learned potential had quenched. A defect's structure is a minimum from a search about one site. It needn't be the lowest there, nor its charge the stable one. The cell has one defect for about 100 O, and a uniform background cancels any charge. Its O are matched to the perfect film's by the least movement, which also names any vacant site, and a distance from the defect is from the nearest of that site and its H. r²SCAN and LAK are meta-GGAs, and HSE06 is a screened hybrid. A quadrupole coupling, as NMR sees it, is C_Q = eQV_zz/h, where V_zz is the largest principal value in size of the electric field gradient at the nucleus, with the atoms at rest and no spin. η is that tensor's asymmetry, from 0 to 1, and near 1 the sign of C_Q means little. Q is 2.85783 for ²H, −25.58 for ¹⁷O, 772 for ¹¹⁵In, 107 for ⁷¹Ga and 122 for ⁶⁷Zn, in mb (Pyykkö, Mol. Phys. 116, 1328, 2018), the last good to 8%. The cores are frozen, so their polarisation is left out. The atoms described are any H, any hydroxyl's O, the nearest metal to any H on metal and, where electrons are trapped, the nearby metal or pair of metals whose spheres gain most s electrons in r²SCAN. Beside an H, those must also match the metals that hold the electrons in our DFT code. If that leaves no O or no metal, the most changed one is added, which is that within 4 Å whose 1s level the defect moves most, up or down. In, Ga and Zn count as bonded to O within 2.65, 2.35 and 2.5 Å, and to H within 2.45, 2.2 and 2.25, and H to O within 1.3.", "film's_making": "The film is modelled by 7 cubic, periodic and stoichiometric cells of 161 atoms, with no surface and no hydrogen of their own. A learned potential cooled each from a melt, at 10 K/ps from 1,900 to 700 K, at no pressure. 1 more of this film's cells was dropped for beginning to crystallise. r²SCAN relaxed the cells to zero pressure, though a cube keeps a shear stress of about 1 GPa, and aged them: it put a vacancy (neutral, and +2) or a proton at each O, or a hydride beside each metal atom, relaxed, undid that and relaxed again, and kept any form that was over 0.04 eV lower with no O–O or metal–metal bond. A wider search can still find lower ones. A sputtered or ALD film isn't made so, and its structure may differ.", "known_errors": "Against PySCF's r²SCAN with all electrons in 11 small molecules, the gradients at In, Ga and Zn were on average 10 to 12% too small with the usual potentials, and 2 to 4% with semicore ones, which free the next s and p shells. With either they were about 4% too small at O, and 3% too large at H. In four cells of amorphous InGaZnO₄, semicore potentials raised In's by 10%, Ga's by 9% and Zn's by 4%. No value here is corrected for that. In five defects' cells with the usual potentials, a cutoff of 600 eV or four k-points moved an element's in r²SCAN by under 1% on average. No larger cell was tried, and no second code has repeated a film.", "lab_check": "Against seven measured couplings of Zn, Ga and O in crystalline oxides and hydroxides, r²SCAN's median miss was 20%, which misses our bar of 15%, LAK's 20% and HSE06's 18%. r²SCAN's were 20 to 26% too small at three Ga, 43% at the one Zn, and up to 17% too large at three O. With semicore potentials, which we tried afterwards, its median miss was 18%. We found none at In or H, or in a film.", "series": "Quadrupole couplings: pairs of H in oxygen vacancies in amorphous In–Ga–Zn oxide (In:Ga:Zn = 2:1:2)", "cell": {"name": "cell 3, site 116", "atoms_with_no_defect": "In28 Ga14 Zn28 O91", "side_Å": 12.62, "film's_density_g/cm³": 6.03}, "charge": "0", "hydrogen_is": "two H on metals", "metals_about_the_vacant_site_in_the_perfect_film": "In3Ga", "atoms_within_4_Å_of_the_defect_or_described_below,_by_their_numbers_in_this_cell,_xyz_in_Å": "the vacant site: -0.51 -0.99 -1.09; H 160: 0.00 0.00 0.00; H 161: -0.67 -1.28 -1.50; Ga 41: -1.56 -0.88 -2.68; In 21: 0.59 1.34 -1.16; In 1: -1.15 -0.93 1.16; O 120: 0.94 -0.62 2.19; Zn 59: 0.76 1.42 1.90; In 25: 1.08 -3.03 -0.89; O 124: -0.37 -2.94 0.62; O 79: 2.04 1.71 0.33; O 84: 0.95 -3.02 -2.88; O 105: -2.68 0.50 0.42; O 70: -1.85 -2.34 -3.81; O 87: -3.33 -0.47 -2.16; O 113: 1.66 0.16 -2.63; O 119: -0.59 2.66 0.98; O 101: -1.24 1.95 -1.86; O 107: -1.05 0.31 -4.07; O 73: -2.99 -2.27 0.52; Zn 57: 2.60 -1.30 1.58; Ga 36: -3.76 -0.78 -0.31; Zn 45: -2.02 -4.05 -0.04; O 82: 2.81 -2.02 -0.30; In 17: -2.47 2.54 -0.20; In 20: -0.63 -4.12 -3.69; Zn 46: 0.81 0.14 -4.48; O 132: -1.74 -0.78 3.10; Zn 69: 3.06 -1.15 -2.01; O 111: -1.65 -4.88 -1.82", "nuclei": [{"nucleus": "²H of atom 160", "is": "an H on metal", "neighbours_(and_how_many_O_each_metal_has)": "In at 1.87 Å (4 O), In at 1.88 Å (5 O); nearest O at 2.47 and 2.68 Å; H at 2.08 Å", "C_Q_MHz": {"r²SCAN": 0.074, "LAK": 0.077, "HSE06": 0.077}, "η": {"r²SCAN": 0.04, "LAK": 0.04, "HSE06": 0.04}}, {"nucleus": "²H of atom 161", "is": "an H on metal", "neighbours_(and_how_many_O_each_metal_has)": "Ga at 1.53 Å (3 O); nearest O at 2.70 and 2.75 Å; H at 2.08 Å", "C_Q_MHz": {"r²SCAN": 0.087, "LAK": 0.09, "HSE06": 0.087}, "η": {"r²SCAN": 0.03, "LAK": 0.04, "HSE06": 0.03}}, {"nucleus": "¹⁷O of atom 73", "is": "the most changed O within 4 Å", "neighbours_(and_how_many_O_each_metal_has)": "Ga at 1.87 Å (4 O), Zn at 2.07 Å (5 O), Zn at 2.10 Å (4 O), In at 2.36 Å (5 O)", "from_the_defect_Å": 3.22, "in_the_perfect_film": "Ga at 1.85 Å (4 O), Zn at 1.99 Å (5 O), In at 2.19 Å (6 O)", "moved_from_there_Å": 0.28, "in_the_perfect_film_in_r²SCAN": {"C_Q_MHz": 4.29, "η": 0.12}, "C_Q_MHz": {"r²SCAN": 3.42, "LAK": 3.15, "HSE06": 3.61}, "η": {"r²SCAN": 0.54, "LAK": 0.58, "HSE06": 0.51}}, {"nucleus": "¹¹⁵In of atom 21", "is": "the nearest metal to an H on metal", "neighbours": "O at 2.05, 2.11, 2.16 and 2.19 Å; H at 1.87 Å; nearest metal Zn at 3.07 Å", "from_the_defect_Å": 1.87, "in_the_perfect_film": "O at 2.07, 2.08, 2.13, 2.17 and 2.51 Å; nearest metal Zn at 2.99 Å", "moved_from_there_Å": 0.46, "in_the_perfect_film_in_r²SCAN": {"C_Q_MHz": -219, "η": 0.92}, "C_Q_MHz": {"r²SCAN": 228, "LAK": 227, "HSE06": 235}, "η": {"r²SCAN": 0.57, "LAK": 0.56, "HSE06": 0.62}}, {"nucleus": "⁷¹Ga of atom 41", "is": "the nearest metal to an H on metal", "neighbours": "O at 1.86, 1.89 and 1.90 Å; H at 1.53 Å; nearest metal In at 2.96 Å", "from_the_defect_Å": 1.53, "in_the_perfect_film": "O at 1.82, 1.86, 1.87 and 1.90 Å; nearest metal In at 2.96 Å", "moved_from_there_Å": 0.18, "in_the_perfect_film_in_r²SCAN": {"C_Q_MHz": -11.8, "η": 0.68}, "C_Q_MHz": {"r²SCAN": -24.5, "LAK": -24.3, "HSE06": -24.9}, "η": {"r²SCAN": 0.26, "LAK": 0.26, "HSE06": 0.25}}], "other_atoms_within_4_Å": {"columns": "the atom (and its neighbours), its distance from the defect in Å, C_Q in MHz in the perfect film in r²SCAN, the same here in r²SCAN, LAK and HSE06, and η here in r²SCAN", "rows": ["In 1 (5 O and 1 H, was 6 O) 1.88 120 -224 -223 -230 0.58", "O 120 (In2Zn2) 2.47 -3.80 2.03 1.91 2.18 0.92", "Zn 59 (4 O) 2.49 27.6 28.8 29.5 29.1 0.49", "In 25 (4 O, was 5 O) 2.55 -199 -270 -268 -287 0.63", "O 124 (In3Zn) 2.59 -1.44 -1.79 -1.72 -1.86 0.67", "O 79 (In3Zn) 2.68 -2.14 -1.84 -1.69 -1.99 0.73", "O 84 (In3) 2.75 5.49 5.73 5.24 6.02 0.82", "O 105 (In2Ga) 2.76 5.73 5.64 5.27 5.85 0.19", "O 70 (In2Ga, was In2GaZn) 2.80 3.05 3.42 3.24 3.59 0.24", "O 87 (Ga2Zn2) 2.86 2.46 2.36 2.27 2.46 0.58", "O 113 (In2Zn2) 2.89 -1.48 1.36 1.27 1.34 0.81", "O 119 (In2Zn) 2.90 4.90 3.97 3.58 4.31 0.46", "O 101 (In3) 2.96 5.69 5.21 4.79 5.49 0.18", "O 107 (In2GaZn) 3.05 -3.73 -2.88 -2.86 -2.97 0.35", "Zn 57 (4 O) 3.31 -13.8 -18.0 -18.3 -18.9 0.90", "Ga 36 (4 O) 3.34 26.5 -20.6 -20.6 -21.5 0.94", "Zn 45 (4 O) 3.41 18.2 21.7 22.3 22.0 0.05", "O 82 (In2Zn2) 3.47 2.37 -2.31 -2.17 -2.43 0.63", "In 17 (6 O) 3.55 -85 -84 -82 -87 0.62", "In 20 (6 O) 3.59 -147 118 117 123 1.00", "Zn 46 (4 O) 3.62 -25.9 -27.1 -27.4 -28.3 0.83", "O 132 (In2Zn) 3.64 4.57 5.35 4.93 5.64 0.33", "Zn 69 (4 O) 3.68 19.8 16.0 16.3 16.3 0.41", "O 111 (In2GaZn) 3.74 2.42 2.57 2.48 2.61 0.40"]}, "run_times": ["r²SCAN ground state, with core levels and field gradients, in VASP, 2 runs (161 to 162 atoms): 564 to 696 s each on 16 vCPUs (AMD EPYC).", "LAK ground state, with core levels and field gradients, in VASP (162 atoms): 547 s on 16 vCPUs (Intel Xeon).", "HSE06 ground state, with core levels and field gradients, in VASP (162 atoms): 3,204 s on 16 vCPUs (AMD EPYC)."]}